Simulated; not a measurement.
{"step": "Ta(NH2)Br5* → Ta(HBr)(NH)Br4*", "face": "ε-TaN(10-11)", "about": "Part of a network of reactions for the thermal atomic layer deposition of TaN on itself. The slab was cut from the crystal at rev-vdW-DF2's lattice (a = 5.210, c = 2.913 Å), and is 9.2 Å thick, with its lowest 58% of atoms held and N outermost. In rev-vdW-DF2 it had the lowest surface energy of 12 endings with the film's own formula, of 4 low-index faces that aren't polar, each in its smallest cell. In rev-vdW-DF2's tests of this slab with Cl, CO and an adatom, a finer k-mesh than the energies' moved an energy of adsorption by up to 0.02 eV (0.7%), a wider cell (where the site was the same) by 0.006 eV (0.3%), and more held layers by 0.03 eV (1.1%), where the percentages are of those energies' mean size. Vibrations are taken on a rigid slab, so by the reduced mass the stretch of a bond to one of its N, other than H's, can be a quarter or more too low. The film is taken to be this form of the crystal, though it may grow in another, or be amorphous.", "method": "Plane-wave PAW DFT in our DFT code. rev-vdW-DF2 made the structures and vibrations, from starts that learned potentials proposed, and r²SCAN+rVV10, optB88-vdW and RPBE are single points on those structures. optB88-vdW is close kin to rev-vdW-DF2, so their agreement shows little, and RPBE has no dispersion, so it binds large fragments too weakly. A star marks what is adsorbed. Each fragment is alone in its cell on a clean face, where a film that grows is crowded and rough. Energies are electronic, with no zero-point energy unless they say so. The slab is Ta48N48, with its lowest 56 atoms held, in a cell of 1.12 nm² by 27.5 Å, with a dipole correction. Its k-mesh is 2×2 shifted for structures and 3×3 shifted for energies, which are extrapolated from a Gaussian smearing of 0.2 eV. Each energy had a search for lower electronic states. rev-vdW-DF2's also tested for a magnet, and the other methods have spin only where it found one. Wavenumbers are with the slab held still, so by the reduced mass the stretch of a bond to one of its atoms is too low, by up to about half where that atom is much the lighter. Reactants and products are each at their lowest found, and apart, from runs that aren't among those timed here. Atoms count as bonded within 1.22 times the sum of their covalent radii plus 0.1 Å, and hollows of different stacking aren't told apart.", "search": "The learned potential PET-MAD began 18 scans and 40 guesses with the bonds half made, and refined the lowest, which it also tried at 24 other places. Another learned potential climbed from 32 copies of the lowest tops. A second search began from a low pose of Ta(NH2)Br5* that DFT had relaxed. DFT tried 6 of the lowest paths, and a lower one may exist. Moves between sites and conformers are taken to be faster than the step. One calculator jumped between all these structures, which is the likely cause of any warning on its trajectory's energy.", "known_errors": ["Against 15 barriers of small molecules on Ru, Rh, Ir and NiAl, derived from measurements (three are those of functionals that match molecular beams, one of them RPBE), the mean absolute error was 0.41 eV (46% of the mean size) in rev-vdW-DF2, 0.50 (55%) in r²SCAN+rVV10, 0.35 (39%) in optB88-vdW and 0.16 (18%) in RPBE. On average rev-vdW-DF2 put the 7 from the gas 0.56 eV (77%) too low, the 5 splittings on the surface 0.29 eV (31%) too low and the 3 recombinations 0.28 eV (22%) too high. In rev-vdW-DF2, 29 differences between them of over 0.2 eV (0.87 on average) were 58% off, and 86% had the right sign. So rev-vdW-DF2 missed our pass mark (0.2 eV and 25%, with differences under 50% off and 85% right in sign). RPBE met it. Trends between faces are barely tested. No measured case had a halogen, a precursor or a large ligand, or was on Mo or a silicide.", "In all 26 whole reactions that were checked against tabulated enthalpies (of metal halides, carbonyls and RuO₄), all four methods put the way from the gaseous precursor to the film too far uphill, by a mean 1.6 to 1.9 eV a molecule (47% to 57% of the mean size). Their spread doesn't show this error, and how it's shared among the steps is unknown.", "A random 162 steps were searched again on PET-MAD alone, about three times as hard and from another seed. In rev-vdW-DF2 its top was over 0.1 eV lower (about 14% of a typical barrier) in 24, and that much higher in 11. Only 10 of the lower ones were converged saddles that lead to the products, and those were at most 0.5 eV lower.", "As a test of the program alone, VASP made r²SCAN+rVV10 single points on the same structures for 1099 steps of smaller fragments without spin. Its barriers differed from our DFT code's by a mean 0.004 eV (0.6% of their mean size), and by at most 0.03."], "outcome": "On the lowest proposed path DFT couldn't converge this step's saddle, so the barrier is only an estimate, which may be too high or too low. The top is no stationary point: DFT relaxed it with its reacting coordinates held where PET-MAD's path was highest, and with springs on any other bond within the adsorbate that was about to part. ", "reaction_energy_eV": {"rev-vdW-DF2": 1.36, "r²SCAN+rVV10": 1.49, "optB88-vdW": 1.41, "RPBE": 1.51, "range": "0.15 eV, 10% of their mean size (0.13 eV without RPBE)", "signs": "agree"}, "in_rev-vdW-DF2": {"apart": {"Ta(NH2)Br5*": "Br to 1 Ta; Br to 2 Ta (×2)", "Ta(HBr)(NH)Br4*": "Ta to 1 Ta; Br to 1 Ta; Br to 2 Ta; N to 2 Ta"}, "at_the_top": {"bonds_to_the_slab_Å": {"Br3–Ta(s)": [2.77, 2.88], "Br5–Ta(s)": [2.73, 3.1, 3.23], "H8–N(s)": [1.02]}, "own_bonds_Å": {"Ta1–Br2": 2.44, "Ta1–Br3": 3.15, "Ta1–Br4": 2.61, "Ta1–Br5": 3.15, "Ta1–Br6": 2.43, "Ta1–N7": 1.78, "N7–H9": 1.02}, "bader_charge_e": -0.92, "bader_charges_e": {"Ta1": 2.15, "Br2": -0.45, "Br3": -0.58, "Br4": -0.59, "Br5": -0.61, "Br6": -0.43, "N7": -1.16, "H8": 0.36, "H9": 0.39}, "work_function_eV": {"clean": 4.28, "with_it": 4.91}, "d_band_centre_of_the_bonded_atoms_when_clean_eV": 0.92, "largest_move_of_a_slab_atom_Å": 0.1, "wavenumbers_cm-1": "19i 15i 31 36 39 42 52 67 81 82 96 101 110 130 136 156 203 221 248 254 453 552 579 735 907 3230 3469", "structure_Å": "Ta1 0.00 0.00 3.43; Br2 -1.58 1.08 4.95; Br3 2.26 -1.12 1.55; Br4 1.14 2.09 2.34; Br5 -2.12 1.15 1.41; Br6 1.66 -0.71 5.06; N7 -0.83 -1.54 3.10; H8 -0.22 -0.71 0.84; H9 -1.22 -2.46 2.88; Ta(s) 1.19 -2.25 -0.87; Ta(s) 3.33 0.42 -0.49; Ta(s) -0.78 0.46 -1.30; Ta(s) -4.29 0.40 -0.88; Ta(s) -2.05 3.08 -0.52; N(s) -0.38 -1.19 -0.05"}}, "notes": ["Another path has a saddle in rev-vdW-DF2, at +1.25 eV from this top.", "In rev-vdW-DF2, r²SCAN+rVV10, optB88-vdW, RPBE the top lies below the reactants or the products, so the barrier is only the rise to the higher of those."], "run_times": ["a search for a fragment's poses with the learned potential PET-MAD (105 atoms): 924 s on 16 vCPUs (Intel Xeon).", "a search for a step's saddles with the learned potential PET-MAD, 2 runs (105 atoms): 2,306 to 4,694 s each on 16 vCPUs (AMD EPYC).", "rev-vdW-DF2 search for a saddle and its ends in our DFT code, with the learned potential PET-MAD choosing the steps, 4 runs (105 atoms): 1,300 to 6,980 s each on 16 vCPUs (Intel Xeon).", "rev-vdW-DF2 relaxation of a slab in our DFT code (96 atoms): 72 s on 16 vCPUs (AMD EPYC).", "rev-vdW-DF2 single point on a slab in our DFT code, with a search for lower electronic states, 3 runs (96 to 105 atoms): 88 to 1,369 s each on 16 vCPUs (AMD EPYC, Intel Xeon).", "r²SCAN+rVV10 single point on a slab in our DFT code, with a search for lower electronic states, 2 runs (96 to 105 atoms): 280 to 550 s each on 16 vCPUs (AMD EPYC, Intel Xeon).", "optB88-vdW single point on a slab in our DFT code, with a search for lower electronic states, 2 runs (96 to 105 atoms): 91 to 127 s each on 16 vCPUs (AMD EPYC, Intel Xeon).", "RPBE single point on a slab in our DFT code, with a search for lower electronic states, 2 runs (96 to 105 atoms): 103 to 272 s each on 16 vCPUs (Intel Xeon).", "searches for saddles and their ends with a learned potential, and not DFT (105 atoms): 59 s on one shared H100.", "rev-vdW-DF2 relaxation of a held top in our DFT code, with the learned potential PET-MAD choosing the steps (105 atoms): 388 s on 16 vCPUs (Intel Xeon).", "rev-vdW-DF2 force constants of an adsorbate by finite differences in our DFT code, 2 runs (105 atoms): 1,372 to 2,764 s each on 16 vCPUs (Intel Xeon)."]}